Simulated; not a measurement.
{"step": "SiCH3* + H* → CH4* + Si*", "face": "C49-TiSi₂(021)", "about": "Part of a network of reactions for the thermal atomic layer deposition of TiSi2 on itself. The slab was cut from the crystal at rev-vdW-DF2's lattice (a = 3.537, b = 13.585, c = 3.572 Å), and is 8.6 Å thick, with its lowest 56% of atoms held and Si outermost. In rev-vdW-DF2 it had the lowest surface energy, by only 0.1%, of 34 endings of 9 low-index faces that aren't polar, each in its smallest cell, at chemical potentials midway between those of the film's equilibria with its two neighbouring solids. In rev-vdW-DF2's tests of this slab with Cl, CO and an adatom, a finer k-mesh than the energies' moved an energy of adsorption by up to 0.010 eV (0.7%), a wider cell (where the site was the same) by 0.01 eV (0.8%), and more held layers by 0.04 eV (3.3%), where the percentages are of those energies' mean size. By rev-vdW-DF2's static energies this ending would take up more Si even at the film's Si-poor limit, so a lone fragment here binds to a face that would probably be partly covered. The solid TiSi2 of a cycle's reactions is the usual form, against which this one's static energy is -0.015 eV an atom in rev-vdW-DF2. The film is taken to be this form of the crystal, though it may grow in another, or be amorphous.", "method": "Plane-wave PAW DFT in our DFT code. rev-vdW-DF2 made the structures and vibrations, from starts that learned potentials proposed, and r²SCAN+rVV10, optB88-vdW and RPBE are single points on those structures. optB88-vdW is close kin to rev-vdW-DF2, so their agreement shows little, and RPBE has no dispersion, so it binds large fragments too weakly. A star marks what is adsorbed. Each fragment is alone in its cell on a clean face, where a film that grows is crowded and rough. Energies are electronic, with no zero-point energy unless they say so. The slab is Ti30Si60, with its lowest 50 atoms held, in a cell of 1.36 nm² by 25 Å, with a dipole correction. Its k-mesh is 2×2 shifted for structures and 3×3 for energies, which are extrapolated from a Gaussian smearing of 0.2 eV. Each energy had a search for lower electronic states. rev-vdW-DF2's also tested for a magnet, and the other methods have spin only where it found one. Wavenumbers are with the slab held still, so by the reduced mass the stretch of a bond to one of its atoms is too low, by up to about half where that atom is much the lighter. Reactants and products are each at their lowest found, and apart, from runs that aren't among those timed here. Atoms count as bonded within 1.22 times the sum of their covalent radii plus 0.1 Å, and hollows of different stacking aren't told apart.", "search": "The learned potential PET-MAD began 18 scans and 40 guesses with the bonds half made, and refined the lowest, which it also tried at 24 other places. Another learned potential climbed from 32 copies of the lowest tops. DFT tried 2 of the lowest paths, and a lower one may exist. Moves between sites and conformers are taken to be faster than the step. One calculator jumped between all these structures, which is the likely cause of any warning on its trajectory's energy.", "known_errors": ["Against 15 barriers of small molecules on Ru, Rh, Ir and NiAl, derived from measurements (three are those of functionals that match molecular beams, one of them RPBE), the mean absolute error was 0.41 eV (46% of the mean size) in rev-vdW-DF2, 0.50 (55%) in r²SCAN+rVV10, 0.35 (39%) in optB88-vdW and 0.16 (18%) in RPBE. On average rev-vdW-DF2 put the 7 from the gas 0.56 eV (77%) too low, the 5 splittings on the surface 0.29 eV (31%) too low and the 3 recombinations 0.28 eV (22%) too high. In rev-vdW-DF2, 29 differences between them of over 0.2 eV (0.87 on average) were 58% off, and 86% had the right sign. So rev-vdW-DF2 missed our pass mark (0.2 eV and 25%, with differences under 50% off and 85% right in sign). RPBE met it. Trends between faces are barely tested. No measured case had a halogen, a precursor or a large ligand, or was on Mo or a silicide.", "A random 162 steps were searched again on PET-MAD alone, about three times as hard and from another seed. In rev-vdW-DF2 its top was over 0.1 eV lower (about 14% of a typical barrier) in 24, and that much higher in 11. Only 10 of the lower ones were converged saddles that lead to the products, and those were at most 0.5 eV lower.", "As a test of the program alone, VASP made r²SCAN+rVV10 single points on the same structures for 1099 steps of smaller fragments without spin. Its barriers differed from our DFT code's by a mean 0.004 eV (0.6% of their mean size), and by at most 0.03."], "outcome": "The top is a saddle that was converged on DFT's forces, with a negative curvature along its mode. DFT relaxations from its two sides gave the structures before and after it. Those could stop at 0.05 eV/Å, so either may be a shelf and no true minimum.", "top_above_the_reactants_eV": {"rev-vdW-DF2": 2.09, "r²SCAN+rVV10": 2.25, "optB88-vdW": 2.17, "RPBE": 2.05, "range": "0.20 eV, 9% of their mean size (0.16 eV without RPBE)"}, "reaction_energy_eV": {"rev-vdW-DF2": 0.56, "r²SCAN+rVV10": 0.7, "optB88-vdW": 0.44, "RPBE": 0.36, "range": "0.34 eV, 66% of their mean size (0.26 eV without RPBE)", "signs": "agree"}, "rates": {"about": "By transition-state theory, at kT/h over the highest in free energy of the top and the two sides, with no tunnelling, diffusion or count of equivalent paths. Where two fragments meet, a constant is per site, and is to be multiplied by both coverages. The adsorbate's atoms vibrate harmonically on a rigid slab, with imaginary modes and those under 50 cm⁻¹ raised to that, which understates the entropy of what is loosely bound.", "°C": [200, 300, 400], "forward": {"rev-vdW-DF2_zero_point_change_to_the_top_eV": -0.08, "rev-vdW-DF2_prefactor_over_the_top_at_300_°C_per_s": "2.3e+13", "log10_rate_constant_per_s": {"rev-vdW-DF2": [-8.2, -4.4, -1.7], "r²SCAN+rVV10": [-9.9, -5.8, -2.9], "optB88-vdW": [-9.0, -5.1, -2.3], "RPBE": [-7.7, -4.0, -1.4], "range": [2.2, 1.8, 1.5], "range_without_RPBE": [1.7, 1.4, 1.2]}}, "backward": {"rev-vdW-DF2_zero_point_change_to_the_top_eV": -0.14, "rev-vdW-DF2_prefactor_over_the_top_at_300_°C_per_s": "3.2e+10", "log10_rate_constant_per_s": {"rev-vdW-DF2": [-4.2, -1.7, 0.1], "r²SCAN+rVV10": [-4.5, -1.9, -0.1], "optB88-vdW": [-6.3, -3.4, -1.4], "RPBE": [-5.9, -3.1, -1.1], "range": [2.1, 1.7, 1.5], "range_without_RPBE": [2.1, 1.7, 1.5]}}}, "in_rev-vdW-DF2": {"apart": {"SiCH3*": "Si to 4 Si and 2 Ti", "H*": "H to 1 Si", "CH4*": "no bond to the slab", "Si*": "Si to 2 Si and 2 Ti"}, "along_the_path": {"before": {"eV_against_the_top_on_the_structures_mesh": -1.93, "parting_C1–Si5_Å": 1.89, "forming_C1–H6_Å": 3.1, "bonded": "Si to 4 Si and 2 Ti; H to 1 Si"}, "top": {"eV_against_the_top_on_the_structures_mesh": 0.0, "parting_C1–Si5_Å": 2.19, "forming_C1–H6_Å": 1.38, "bonded": "Si to 4 Si and 2 Ti"}, "after": {"eV_against_the_top_on_the_structures_mesh": -1.29, "parting_C1–Si5_Å": 5.42, "forming_C1–H6_Å": 1.1, "bonded": "Si to 3 Si and 2 Ti"}}, "at_the_top": {"bonds_to_the_slab_Å": {"Si5–Si(s)": [2.56, 2.61, 2.61, 2.74], "Si5–Ti(s)": [2.59, 2.6]}, "own_bonds_Å": {"C1–H2": 1.11, "C1–H3": 1.1, "C1–H4": 1.1, "C1–Si5": 2.19, "C1–H6": 1.38, "Si5–H6": 1.89}, "bader_charge_e": -0.1, "bader_charges_e": {"C1": -0.43, "H2": 0.06, "H3": 0.06, "H4": 0.06, "Si5": 0.15, "H6": 0.01}, "work_function_eV": {"clean": 4.95, "with_it": 4.36}, "d_band_centre_of_the_bonded_atoms_when_clean_eV": 1.01, "largest_move_of_a_slab_atom_Å": 0.16, "wavenumbers_cm-1": "1294i 20i 80 131 160 239 245 444 487 735 959 1120 1356 1386 1422 2888 2972 3044", "structure_Å": "C1 0.00 0.00 2.70; H2 -0.67 -0.87 2.86; H3 0.94 -0.25 3.21; H4 -0.49 0.87 3.16; Si5 -0.31 -0.37 0.57; H6 0.66 0.74 1.75; Si(s) -0.96 -1.12 -1.99; Ti(s) 1.58 -0.92 -1.12; Ti(s) -1.12 1.42 -1.12; Si(s) -0.17 -2.81 -0.36; Si(s) -2.74 -0.58 -0.36; Si(s) 1.34 1.53 0.15"}}, "run_times": ["a search for a fragment's poses with the learned potential PET-MAD (95 atoms): 223 s on 16 vCPUs (Intel Xeon).", "a search for a step's saddles with the learned potential PET-MAD (96 atoms): 2,478 s on 16 vCPUs (Intel Xeon).", "rev-vdW-DF2 search for a saddle and its ends in our DFT code, with the learned potential PET-MAD choosing the steps (96 atoms): 1,349 s on 16 vCPUs (Intel Xeon).", "rev-vdW-DF2 relaxation of a slab in our DFT code (90 atoms): 52 s on 16 vCPUs (Intel Xeon).", "rev-vdW-DF2 single point on a slab in our DFT code, with a search for lower electronic states, 3 runs (90 to 96 atoms): 31 to 875 s each on 16 vCPUs (AMD EPYC, Intel Xeon).", "r²SCAN+rVV10 single point on a slab in our DFT code, with a search for lower electronic states, 2 runs (90 to 96 atoms): 119 to 554 s each on 16 vCPUs (AMD EPYC, Intel Xeon).", "optB88-vdW single point on a slab in our DFT code, with a search for lower electronic states, 2 runs (90 to 96 atoms): 33 to 169 s each on 16 vCPUs (AMD EPYC, Intel Xeon).", "RPBE single point on a slab in our DFT code, with a search for lower electronic states, 2 runs (90 to 96 atoms): 44 to 62 s each on 16 vCPUs (AMD EPYC, Intel Xeon).", "searches for saddles and their ends with a learned potential, and not DFT (96 atoms): 16 s on one shared H100.", "rev-vdW-DF2 force constants of an adsorbate by finite differences in our DFT code (96 atoms): 2,740 s on 16 vCPUs (Intel Xeon)."]}